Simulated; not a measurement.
{"molecule": "tBu-amd", "what": "The cross section and rate for the ionisation of the neutral radical of the N,N'-di-tert-butylacetamidinato ligand by electrons, with its polarisability, in the gas", "formula": "C10H21N2", "smiles": "CC([N]C(C)(C)C)=NC(C)(C)C", "about": "Each species is calculated as one molecule in vacuum, in its lowest form found. Molecules are chosen to fill series, and some have never been made.", "method": {"structure": "The lowest form found of the neutral, a doublet, from starts that the learned potential OrbMol-v2 proposed. It was relaxed in ωB97X-D3(BJ), in PySCF.", "cross_section": "The binary-encounter-Bethe (BEB) model of Kim and Rudd (Phys. Rev. A 50, 3954), a formula with no fitted constant, on the binding and kinetic energies of Hartree–Fock orbitals from PySCF 2.15.1. Those are in def2-TZVP. The level with the largest share (76%) of the orbital that ωB97X-D3(BJ)'s ion lacks is moved to ωB97M-V's vertical ionisation energy, as is any that lies above that, and the others keep Hartree–Fock's energies, which are often too deep. The rates depend strongly on those levels, so they're rougher than the peak. It's the total over all the ions that a collision gives, but leaves out excitation followed by autoionisation. Orbitals of like energies are listed together.", "on_G₀W₀'s_levels": "The same sum, on ωB97X-D3(BJ)'s orbitals in that basis, with their binding energies from PySCF's G₀W₀ (density-fitted, by analytic continuation), and with no level moved. Each estimates a band of the photoelectron spectrum, without spin–orbit coupling, though beyond about 20 eV a real band often breaks up into satellites. Levels that DFT puts deeper than 40 eV only keep DFT's energies, and are marked so. A level's make-up is Löwdin's, in the free atoms' orbitals. Each spin has levels of its own, which only roughly stand for the ion's multiplets.", "dipole_and_polarisability": "ωB97M-V without its VV10 term, in PySCF, with all electrons in x2c-TZVPPall and diffuse functions. The polarisability is the electronic part alone, from the dipole in small static fields."}, "checks_against_measurements": ["On 13 measured peak cross sections of main-group molecules (etchants, CO2 and halides of Si, Ga, Ge and Sn), BEB on Hartree–Fock's levels is off by a mean of 1.54 Å² (20.6%), and it misses the limits that were set beforehand (20% in values, 50% in their differences, and 85% of those with the right sign). Its mean signed error is -9.8%, and its largest is 3.71 Å². Its differences between related molecules are 38% off, and 10 of the 11 that are clearly not zero have the right sign. On those 13, BEB on G₀W₀'s levels is off by 22.7%, and misses the limits too. On 7 more (alcohols, oxides of nitrogen and C2H2), which are too few to judge, the two are off by 12.5% and 20.6%, or 16.1% and 19.5% with a rough value for SiMe4.", "The rates, and the cross sections away from the peak, aren't checked.", "On 240 measured photoelectron bands up to 20 eV, of 50 small closed-shell molecules with no metal (matched in order), G₀W₀ is off by a mean of 0.24 eV (1.6%) and at most 1.0 eV, which passes the limit of 3% that was set beforehand. On 58 measured first bands of closed shells, many with heavy atoms, G₀W₀ is off by a mean of 0.15 eV (1.3%) and at most 0.5 eV, which passes the limit of 3% that was set beforehand. Radicals' aren't checked.", "On 16 measured polarisabilities (of hydrides, halides, three metallocenes and OsO4), ωB97M-V is off by a mean of 0.31 Å³ (3.6%), which passes the limit of 6% that was set beforehand, as do its trends. It had no case like this one, so this counts as unchecked."], "vertical_ionisation_energy_eV": {"ωB97M-V": 8.63, "PBE0-D3(BJ)": 8.38, "r²SCAN-D4": 8.11, "B2GP-PLYP-D3(BJ)": 8.61}, "Hartree–Fock_orbitals_[binding_eV,kinetic_eV,electrons]": [[10.2, 48.6, 1, "moved to the ionisation energy"], [10.5, 47.3, 1], [10.9, 47.6, 2], [11.0, 34.7, 1], [11.2, 47.3, 1], [12.2, 38.3, 1], [12.6, 35.6, 3], [13.0, 34.9, 3], [13.3, 34.2, 1], [13.7, 29.9, 3], [13.9, 33.4, 2], [14.1, 28.6, 2], [14.3, 31.9, 2], [14.6, 27.8, 3], [14.8, 28.6, 5], [15.3, 29.0, 2], [15.7, 29.7, 2], [16.0, 25.9, 3], [16.5, 27.3, 4], [17.2, 30.5, 3], [17.6, 32.1, 2], [18.4, 35.7, 2], [20.8, 39.7, 2], [22.1, 41.7, 2], [25.1, 35.0, 6], [25.6, 34.7, 2], [26.3, 37.0, 2], [27.3, 45.1, 1], [28.2, 42.1, 1], [29.3, 38.2, 2], [31.2, 42.4, 1], [32.6, 49.5, 1], [33.7, 46.8, 1], [34.9, 49.9, 1], [305.6, 435.9, 20], [423.2, 601.9, 4]], "BEB_cross_section_Å²": {"10 eV": 0.0985, "12 eV": 0.481, "15 eV": 2.29, "20 eV": 8.36, "30 eV": 17.9, "50 eV": 26.3, "70 eV": 28.4, "100 eV": 28.0, "200 eV": 22.4, "500 eV": 13.2, "1000 eV": 8.03}, "its_peak": {"eV": 78, "Å²": 28.5}, "BEB_rate_coefficient_for_Maxwellian_electrons_m³_per_s": {"kT = 2 eV": {"value": 4e-16, "with_the_methods'_highest_and_lowest_ionisation_energies": [4e-16, 4.5e-16]}, "kT = 3 eV": {"value": 3.8e-15, "with_the_methods'_highest_and_lowest_ionisation_energies": [3.8e-15, 4e-15]}, "kT = 5 eV": {"value": 2.9e-14, "with_the_methods'_highest_and_lowest_ionisation_energies": [2.9e-14, 3e-14]}, "kT = 10 eV": {"value": 1.7e-13, "with_the_methods'_highest_and_lowest_ionisation_energies": [1.7e-13, 1.8e-13]}}, "on_G₀W₀'s_levels": {"G₀W₀_levels_[binding_eV,kinetic_eV,electrons,make-up]": [[9.0, 50.3, 2, "70% N 2p"], [9.3, 49.9, 2, "61% N 2p, 24% C 2p"], [9.7, 49.5, 1, "61% N 2p, 23% C 2p"], [10.5, 37.3, 1, "63% C 2p, 24% N 2p"], [11.2, 38.4, 1, "66% C 2p"], [11.7, 35.9, 3, "68% C 2p, 23% H 1s"], [12.0, 35.4, 3, "62% C 2p, 26% H 1s"], [12.3, 33.2, 1, "65% C 2p, 28% H 1s"], [12.8, 30.5, 3, "56% C 2p, 37% H 1s"], [12.9, 34.8, 2, "52% C 2p, 32% H 1s"], [13.2, 29.3, 2, "57% C 2p, 41% H 1s"], [13.3, 33.0, 2, "56% C 2p, 32% H 1s"], [13.8, 29.0, 7, "58% C 2p, 34% H 1s"], [14.1, 29.0, 2, "60% C 2p, 33% H 1s"], [14.2, 29.6, 1, "59% C 2p, 31% H 1s"], [14.6, 30.9, 2, "66% C 2p, 25% H 1s"], [14.9, 26.5, 3, "65% C 2p, 27% H 1s"], [15.3, 28.1, 5, "63% C 2p, 23% H 1s"], [15.7, 30.1, 2, "58% C 2p, 20% H 1s"], [16.1, 32.4, 2, "61% C 2p, 20% H 1s"], [16.6, 35.1, 2, "54% C 2p, 20% H 1s"], [18.5, 40.6, 2, "34% C 2p, 24% N 2p"], [19.5, 42.5, 1, "27% C 2s, 25% N 2p"], [19.6, 42.8, 1, "27% N 2p, 26% C 2s"], [22.1, 35.8, 6, "47% C 2s, 32% H 1s"], [22.7, 36.3, 3, "45% C 2s, 31% H 1s"], [23.1, 37.7, 1, "44% C 2s, 27% H 1s"], [23.9, 45.1, 2, "32% C 2s, 27% C 2p"], [25.2, 39.2, 2, "60% C 2s"], [26.8, 44.5, 1, "39% C 2s, 26% N 2s"], [27.2, 47.6, 1, "34% N 2s, 31% C 2s"], [28.9, 48.8, 2, "40% N 2s, 36% C 2s"], [279.7, 435.5, 20, "99% C 1s", "DFT's"], [392.1, 601.3, 4, "100% N 1s", "DFT's"]], "BEB_cross_section_Å²": {"10 eV": 0.224, "12 eV": 0.992, "15 eV": 3.98, "20 eV": 11.4, "30 eV": 22.2, "50 eV": 31.1, "70 eV": 32.9, "100 eV": 32.0, "200 eV": 25.3, "500 eV": 14.8, "1000 eV": 8.95}, "its_peak": {"eV": 74, "Å²": 33.0}, "BEB_rate_coefficient_for_Maxwellian_electrons_m³_per_s": {"kT = 2 eV": 6.9e-16, "kT = 3 eV": 5.9e-15, "kT = 5 eV": 4e-14, "kT = 10 eV": 2.2e-13}, "agreement": "Its first level, at 8.95 eV, is 4% above ωB97M-V's vertical ionisation energy. Its peak is 16% above that on Hartree–Fock's levels, and its rate at kT = 3 eV is 54% above theirs."}, "in_ωB97M-V": {"dipole_moment_D": 1.94, "mean_polarisability_Å³": 21.6}, "atoms_in_ωB97X-D3(BJ)_Å": "C 0.000 0.000 0.000; C 0.581 0.014 1.406; N 1.925 0.046 1.409; C 2.725 0.083 2.639; C 2.500 -1.180 3.490; C 4.187 0.111 2.165; C 2.440 1.358 3.454; N -0.091 0.013 2.537; C -1.550 -0.004 2.671; C -2.283 1.030 1.797; C -2.055 -1.431 2.394; C -1.816 0.336 4.148; H -0.871 -0.661 -0.091; H 0.780 -0.333 -0.695; H -0.309 1.014 -0.297; H 1.492 -1.192 3.922; H 2.635 -2.084 2.875; H 3.242 -1.209 4.304; H 4.411 -0.782 1.561; H 4.369 0.997 1.538; H 4.878 0.139 3.023; H 2.523 2.249 2.811; H 1.435 1.330 3.893; H 3.185 1.451 4.261; H -1.783 2.010 1.861; H -2.345 0.738 0.742; H -3.312 1.153 2.168; H -3.134 -1.492 2.604; H -1.894 -1.732 1.349; H -1.534 -2.151 3.043; H -1.276 -0.366 4.801; H -2.891 0.283 4.380; H -1.459 1.352 4.376", "run_times": ["ωB97X-D3(BJ) relaxations of a neutral species, with its vibrations, and its single points in four functionals and with spin–orbit coupling, and its ions at that structure, its Hartree–Fock orbitals and its dipole in small fields, in PySCF (33 atoms): 3,242 s on 16 vCPUs (AMD EPYC).", "ωB97X-D3(BJ) single points of a neutral and its cation, with the neutral's Hartree–Fock orbitals and G0W0 levels, in PySCF (33 atoms): 634 s on 16 vCPUs (AMD EPYC)."]}